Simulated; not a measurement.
{"formula": "Cu2HgSiSe4", "space_group": "Pmn2_1", "property": "phonon spectrum", "method": {"name": "harmonic phonons by finite displacements in r²SCAN", "program": "The DFT code for the forces and phonopy 4.13 for the interpolation, with our own scripts for the force constants and sums", "known_error": "In our tests of r²SCAN on insulators without moments, the highest optical frequency at Γ, without any longitudinal shift, was typically 1.3% from the measured one (91 crystals) and the entropy at 298 K 1.2% (62), with nine in ten within about 6 and 4%, but one soft polar mode was 30% too low."}, "notes": ["The force constants are from frozen waves at 8 distinct wavevectors, on a superlattice that is at least 13 Å across.", "The LO–TO splitting is from Born charges and ε∞ found by perturbation theory with r²SCAN.", "The optical frequencies at Γ are without the shift of the longitudinal modes.", "The sums over the modes are given whether or not the crystal survives to each temperature, and leave out anharmonicity and thermal expansion.", "An instability between the calculated wavevectors could be missed, as could a weak one to a uniform strain.", "The Debye temperature is that of a Debye spectrum with the same mean frequency, and can lie far from the usual one, which rests on the sound waves.", "The dispersion's lines are in the reciprocal axes of the conventional cell, and run from Γ up to the wave that doubles the primitive cell. A point with * is interpolated, which is least sure for the lowest branches, and can make a real mode imaginary. At ζ = 0 the longitudinal modes have their shift for that direction.", "Wavevectors q are in the reciprocal axes of the conventional cell.", "The values leave out spin–orbit coupling.", "The remaining notes are on the crystal's structure and ground state.", "r²SCAN puts Cu's and Ag's filled d levels too high, so such a compound's gap is typically 0.6 to 1.1 eV too narrow, and can close."], "values": {"has_imaginary_modes": false, "highest_frequency_cm-1": 418, "optical_frequencies_at_gamma_cm-1": [28, 32, 35, 43, 43, 51, 55, 63, 67, 74, 83, 86, 97, 97, 116, 118, 119, 126, 142, 147, 150, 150, 152, 165, 166, 170, 171, 176, 176, 179, 185, 190, 192, 195, 196, 202, 204, 213, 213, 378, 379, 383, 392, 393, 410], "highest_longitudinal_frequency_at_gamma_cm-1": 417, "frequencies_at_zone_boundary_cm-1": {"q = (0, 1/2, 0)": [26, 27, 32, 34, 38, 44, 45, 46, 52, 52, 64, 74, 79, 86, 89, 94, 94, 107, 121, 125, 132, 140, 147, 152, 155, 157, 158, 160, 170, 171, 174, 176, 176, 188, 190, 190, 192, 195, 201, 205, 213, 214, 382, 383, 383, 390, 395, 418], "q = (0, 0, 1/2)": [28, 28, 32, 32, 41, 41, 43, 43, 58, 58, 60, 60, 86, 86, 87, 87, 109, 109, 122, 122, 138, 138, 144, 144, 161, 161, 162, 162, 174, 174, 178, 178, 181, 181, 192, 192, 192, 192, 196, 196, 214, 214, 385, 385, 397, 397, 403, 403], "q = (0, 1/2, 1/2)": [29, 29, 37, 37, 41, 41, 50, 50, 57, 57, 71, 71, 79, 79, 86, 86, 120, 120, 128, 128, 131, 131, 147, 147, 159, 159, 161, 161, 172, 172, 174, 174, 184, 184, 190, 190, 193, 193, 196, 196, 214, 214, 390, 390, 391, 391, 406, 406], "q = (1/2, 0, 0)": [32, 32, 33, 33, 41, 41, 51, 51, 61, 61, 77, 77, 78, 78, 84, 84, 99, 99, 126, 126, 133, 133, 148, 148, 156, 156, 158, 158, 173, 173, 178, 178, 179, 179, 191, 191, 197, 197, 204, 204, 211, 211, 381, 381, 387, 387, 401, 401], "q = (1/2, 1/2, 0)": [33, 33, 38, 38, 40, 40, 52, 52, 58, 58, 71, 71, 85, 85, 90, 90, 105, 105, 126, 126, 130, 130, 149, 149, 153, 153, 159, 159, 173, 173, 178, 178, 179, 179, 191, 191, 194, 194, 205, 205, 211, 211, 381, 381, 387, 387, 402, 402], "q = (1/2, 1/2, 1/2)": [34, 34, 39, 39, 41, 41, 56, 56, 62, 62, 76, 76, 78, 78, 86, 86, 121, 121, 131, 131, 136, 136, 139, 139, 157, 157, 162, 162, 171, 171, 174, 174, 185, 185, 190, 190, 191, 191, 198, 198, 212, 212, 388, 388, 394, 394, 399, 399], "q = (1/2, 0, 1/2)": [35, 35, 38, 38, 39, 39, 56, 56, 58, 58, 73, 73, 81, 81, 90, 90, 111, 111, 125, 125, 136, 136, 144, 144, 156, 156, 163, 163, 172, 172, 176, 176, 182, 182, 191, 191, 196, 196, 198, 198, 212, 212, 388, 388, 392, 392, 398, 398]}, "dispersion_cm-1": {"(ζ, 0, 0)": {"ζ = 0": [0, 0, 0, 28, 35, 36, 43, 43, 51, 55, 63, 67, 74, 83, 86, 97, 98, 116, 119, 126, 130, 142, 147, 150, 150, 152, 165, 166, 170, 171, 176, 176, 179, 185, 190, 193, 195, 196, 202, 204, 213, 213, 378, 383, 392, 393, 394, 410], "ζ = 1/4*": [18, 19, 34, 34, 36, 42, 46, 49, 51, 61, 61, 65, 76, 84, 88, 92, 99, 107, 123, 127, 129, 141, 148, 150, 151, 153, 161, 165, 170, 173, 176, 177, 178, 183, 190, 193, 196, 196, 203, 205, 212, 212, 378, 384, 389, 390, 397, 405], "ζ = 1/2": [32, 32, 33, 33, 41, 41, 51, 51, 61, 61, 77, 77, 78, 78, 84, 84, 99, 99, 126, 126, 133, 133, 148, 148, 156, 156, 158, 158, 173, 173, 178, 178, 179, 179, 191, 191, 197, 197, 204, 204, 211, 211, 381, 381, 387, 387, 401, 401]}, "(0, ζ, 0)": {"ζ = 0": [0, 0, 0, 28, 32, 35, 43, 43, 51, 56, 63, 67, 74, 83, 87, 97, 97, 116, 118, 121, 132, 142, 147, 150, 150, 152, 165, 167, 170, 171, 176, 176, 181, 185, 190, 192, 195, 196, 202, 204, 213, 213, 378, 379, 383, 392, 394, 417], "ζ = 1/4*": [19, 21, 27, 37, 37, 38, 43, 45, 51, 58, 62, 66, 78, 81, 85, 94, 95, 119, 119, 122, 130, 142, 146, 151, 152, 152, 164, 165, 170, 172, 175, 176, 177, 187, 190, 191, 192, 196, 202, 205, 213, 213, 379, 381, 387, 389, 395, 417], "ζ = 1/2": [26, 27, 32, 34, 38, 44, 45, 46, 52, 52, 64, 74, 79, 86, 89, 94, 94, 107, 121, 125, 132, 140, 147, 152, 155, 157, 158, 160, 170, 171, 174, 176, 176, 188, 190, 190, 192, 195, 201, 205, 213, 214, 382, 383, 383, 390, 395, 418]}, "(0, 0, ζ)": {"ζ = 0": [0, 0, 0, 28, 32, 35, 43, 43, 53, 55, 63, 67, 75, 83, 86, 97, 97, 116, 118, 119, 126, 143, 150, 150, 152, 153, 165, 166, 170, 171, 176, 176, 179, 189, 190, 192, 195, 197, 202, 204, 213, 213, 379, 383, 390, 393, 394, 410], "ζ = 1/4*": [20, 21, 28, 34, 35, 40, 44, 45, 55, 59, 60, 63, 74, 83, 85, 92, 96, 120, 120, 121, 131, 142, 148, 150, 154, 155, 164, 167, 171, 174, 175, 178, 178, 184, 191, 193, 194, 195, 199, 200, 212, 214, 382, 384, 393, 395, 397, 408], "ζ = 1/2": [28, 28, 32, 32, 41, 41, 43, 43, 58, 58, 60, 60, 86, 86, 87, 87, 109, 109, 122, 122, 138, 138, 144, 144, 161, 161, 162, 162, 174, 174, 178, 178, 181, 181, 192, 192, 192, 192, 196, 196, 214, 214, 385, 385, 397, 397, 403, 403]}}, "density_of_states": {"bin_width_cm-1": 25, "percent_of_modes": [1, 14, 10, 10, 5, 10, 14, 17, 7, 0, 0, 0, 0, 0, 0, 10, 2]}, "mean_frequency_cm-1": 158, "mean_frequency_by_element_cm-1": {"Cu": 116, "Hg": 57, "Si": 346, "Se": 157}, "debye_temperature_of_the_mean_frequency_K": 303, "widest_gap_cm-1": 163, "branch_groups": [{"branches": 42, "range_cm-1": [0, 215], "kinetic_energy_percent": {"Se": 55, "Cu": 29, "Hg": 14}}, {"branches": 6, "range_cm-1": [378, 418], "kinetic_energy_percent": {"Si": 83, "Se": 16}}], "zero_point_energy_meV_per_atom": 29.4, "vibrational_free_energy_meV_per_atom": {"50 K": 28, "100 K": 22, "200 K": -2, "298 K": -37, "600 K": -186, "1000 K": -443}, "vibrational_entropy_J_per_K_mol_atoms": {"50 K": 6.7, "100 K": 15.8, "200 K": 29.4, "298 K": 38.4, "600 K": 55.3, "1000 K": 67.9}, "isochoric_heat_capacity_J_per_K_mol_atoms": {"50 K": 9.5, "100 K": 16.7, "200 K": 21.8, "298 K": 23.4, "600 K": 24.5, "1000 K": 24.8}, "isochoric_specific_heat_at_298_K_J_per_g_K": 0.278, "mean_on_site_force_constant_N_per_m": {"Cu": 61, "Hg": 62, "Si": 216, "Se": 138}, "rms_displacement_along_one_axis_at_298_K_Å": {"Cu": 0.136, "Hg": 0.155, "Si": 0.095, "Se": 0.105}, "rms_displacement_along_one_axis_at_0_K_Å": {"Cu": 0.054, "Hg": 0.045, "Si": 0.049, "Se": 0.043}, "rms_displacement_by_axis_at_298_K_Å": {"Cu": {"a": 0.135, "b": 0.143, "c": 0.131}, "Hg": {"a": 0.168, "b": 0.155, "c": 0.139}, "Si": {"a": 0.096, "b": 0.095, "c": 0.092}, "Se": {"a": 0.107, "b": 0.108, "c": 0.101}}}, "structure": {"cell": {"a": 8.035, "b": 6.81, "c": 6.589}, "sites": [["Cu", "4b", 0.2517, 0.1738, 0], ["Hg", "2a", 0, 0.6493, 0.002], ["Si", "2a", 0, 0.3214, 0.4939], ["Se", "2a", 0, 0.2886, 0.8426], ["Se", "2a", 0, 0.6492, 0.4066], ["Se", "4b", 0.2268, 0.1574, 0.3642]], "relaxed_in": "r²SCAN", "starting_structure": "a calculated one from the Materials Project"}, "ground_state": {"method": "r²SCAN", "program": "dft", "energy_above_hull_meV_per_atom": 0, "magnetic_order": "none"}, "notes_on_the_results": {"notes": ["The zone's boundary is listed only where a wave doubles the cell. The softest mode there has 71% of its kinetic energy on Hg and 21% on Se, and moves the atoms mostly along a. Hg moves furthest."]}, "run_times": {"this_property": ["r²SCAN single point, 119 runs: from 33 s (16 atoms, 192 k-points) to 2.9 min (32 atoms, 96 k-points) on 16 vCPUs (AMD EPYC), summing to 3.1 h.", "r²SCAN DFPT permittivity and Born charges with their ground state (16 atoms, 120 k-points, further k-points of its own for the field's response): 2.0 min on 16 vCPUs (AMD EPYC).", "phonopy, phonon spectrum and thermal properties from given force constants (16 atoms): 3 s on 4 vCPUs (AMD EPYC).", "phonopy, phonon density of states from given force constants (16 atoms): 2 s on 4 vCPUs (AMD EPYC).", "phonopy, phonon dispersion from given force constants (16 atoms): 1 s on 4 vCPUs (AMD EPYC).", "Together these used 51 vCPU-hours."]}}